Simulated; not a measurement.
{"formula": "YAl2", "space_group": "Fd-3m", "property": "relaxed structure and ground state", "method": {"name": "r²SCANh", "program": "dft", "in_general": "The crystal is relaxed with density functional theory in a plane-wave PAW code, using r²SCANh, a hybrid of r²SCAN with a tenth of exact exchange, with spin. DFT starts from a learned potential's guess (PET-MAD or PET-OMat) where that lies near the starting structure, and from the starting structure too where the guess goes far. A few collinear magnetic orders are tried wherever a moment survives, and the relaxation keeps the starting symmetry unless such an order lowers it. All this is at 0 K, for perfectly ordered crystals, without zero-point energy, spin–orbit coupling, a Hubbard U or long-range dispersion forces. Here r²SCAN relaxes each crystal first and searches its magnetic orders. r²SCANh then relaxes it again on a coarser k-mesh, and its energy is corrected to the usual mesh by the change that r²SCAN shows between the two. That leaves an error of about 2 meV per atom in an insulator, and up to 20 in a metal. Where both functionals give a crystal no moments and a gap of over 0.15 eV, and r²SCAN shows that the coarser mesh displaces its structure, that is corrected in the same way."}, "notes": ["r²SCANh began from r²SCAN's result, and ran on a coarser k-mesh. Its energy is corrected to the usual mesh by the change that r²SCAN shows between the two, which in a metal leaves it uncertain by 5 to 20 meV per atom."], "values": {"volume_Å3_per_atom": 20.15, "density_g_per_cm3": 3.92, "formation_energy_eV_per_atom": -0.595, "band_gap_eV": 0.0, "magnetic_order": "none"}, "structure": {"origin_choice": 2, "cell": {"a": 7.849}, "sites": [["Y", "8a", 0.125, 0.125, 0.125], ["Al", "16d", 0.5, 0.5, 0.5]], "relaxed_in": "r²SCANh", "starting_structure": "a calculated one from the Materials Project", "before_relaxation": {"space_group": "Fd-3m", "origin_choice": 2, "cell": {"a": 7.849}, "sites": [["Y", "8a", 0.125, 0.125, 0.125], ["Al", "16d", 0.5, 0.5, 0.5]]}}, "notes_on_the_results": {"notes": ["Relaxed YAl₂: space group Fd-3m, 6 atoms in the primitive cell, 20.15 Å³ per atom, 3.92 g/cm³", "Neighbours: Y has 12 Al at 3.25 Å and 4 Y at 3.40 Å. Al has 6 Al at 2.78 Å and 6 Y at 3.25 Å [icosahedron].", "Formation energy: −0.595 eV per atom, from hcp Y (space group P6_3/mmc, ferromagnetic in the lowest state that our search found in r²SCANh, unlike the real metal; the moments lower it by about 75 meV per atom) and fcc Al (space group Fm-3m).", "Magnetism: no moments. No lower state with moments came from a search in r²SCAN.", "r²SCAN had relaxed the crystal to 20.19 Å³ per atom.", "Band gap (r²SCANh): none, so it is a metal."]}, "run_times": {"this_calculation": ["r²SCAN single point, 11 runs (6 atoms): from 3 s (7×7×7 k-mesh, light settings) to 12 s (7×7×7 k-mesh, spin-polarised, light settings) on 4 vCPUs (Intel Xeon), summing to 63 s.", "r²SCAN single point, 3 runs (12 atoms, spin-polarised, light settings): from 6 s (256 k-points) to 7 s (216 k-points) on 16 vCPUs (Intel Xeon), summing to 19 s.", "r²SCAN relaxation (6 atoms, 7×7×7 k-mesh, 4 steps): 4 s on 4 vCPUs (Intel Xeon).", "r²SCANh relaxation (6 atoms, 5×5×5 k-mesh, 4 steps): 41 s on 16 vCPUs (AMD EPYC).", "Together these used 20 vCPU-minutes."]}}